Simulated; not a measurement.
{"formula": "Na2HgNiF7", "space_group": "Imma", "property": "band gap", "method": {"name": "HSE06, without phonons or spin–orbit coupling, but for the values that name the coupling", "program": "dft", "known_error": "In our tests on 44 magnetic insulators of 3d metals, HSE06 missed the measured gap, mostly an edge of absorption, by 0.7 eV on average, and was usually too wide."}, "notes": ["Whether the gap is direct is judged in the zone of the magnetic cell, which is twice as large as the crystal's primitive cell and folds its bands.", "Excitations within a partly filled d shell can absorb light far below this gap.", "That is with the moments along c, and is only an estimate, since a magnet's band edges may be other states in the two methods.", "The remaining notes are on the crystal's structure and ground state.", "r²SCAN+U can choose the wrong magnetic order, or give one to a crystal that really has none."], "structure": {"cell": {"a": 7.795, "b": 10.398, "c": 7.092}, "sites": [["Na", "4a", 0, 0, 0], ["Na", "4c", 0.25, 0.25, 0.25], ["Hg", "4b", 0, 0, 0.5], ["Ni", "4d", 0.25, 0.25, 0.75], ["F", "4e", 0, 0.25, 0.6942], ["F", "8h", 0, 0.1154, 0.2658], ["F", "16j", 0.2245, 0.1284, 0.9312]], "relaxed_in": "r²SCAN+U (U = 2.4 eV on Ni)", "starting_structure": "a guess, made by putting other elements into another crystal's structure, and relaxing or resizing it with learned potentials"}, "values": {"band_gap_eV": 3.29, "gap_type": "indirect", "least_direct_gap_eV": 3.34, "band_gap_with_spin_orbit_eV": 3.27, "sizes_of_the_largest_moments_within_atomic_spheres_μB": {"Ni": 0.85}}, "ground_state": {"method": "r²SCAN+U", "program": "dft", "energy_above_hull_meV_per_atom": 0, "band_gap_eV": 1.51, "band_gap_with_spin_orbit_eV": 1.49, "magnetic_order": "antiferromagnetic"}, "notes_on_the_results": {"notes": ["The gap with spin–orbit coupling is HSE06's, less the 0.02 eV that the coupling takes from the gap in r²SCAN+U on this structure."]}, "run_times": {"this_property": ["HSE06 single point with band energies (44 atoms, 18 k-points, bands at 7 k-points, spin-polarised): 1.8 min on 32 vCPUs (Intel Xeon)."]}}